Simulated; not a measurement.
{"formula": "La(CN2)Cl", "space_group": "P2_1/m", "property": "lattice thermal conductivity", "of": {"temperature_K": 300}, "method": {"name": "the phonons' Boltzmann equation with three-phonon, four-phonon and isotope scattering, and wave-like tunnelling between branches, on forces from r²SCAN", "program": "The DFT code, phono3py 4.13 and FourPhonon 1.3, with our own scripts for the force constants", "known_error": "In our test of r²SCAN near 300 K on 44 crystals that are bonded in three dimensions, it lay typically 13% above single crystals' measured values and 50% above polycrystals', and one in ten was off by a factor of 2."}, "notes": ["The conductivity is a mean over directions, for the perfect lattice as it is at 0 K, whether or not that survives to this temperature.", "The force constants were fitted to the forces in 142 randomly displaced supercells, with Born charges found by perturbation theory with r²SCAN.", "The strongest bonds set the cubic forces' share, which says little of a loosely held atom.", "The carriers' medians are weighted by the heat that each mode carries, and that of the free path needn't be the product of the other two. These medians follow whichever modes still carry the heat, so more scattering can raise them.", "Branches are counted from the lowest at each wavevector.", "The phonons' mesh has 1,001 wavevectors, and a listed mode's share of the heat is that of all its equivalent wavevectors together. The modes nearest Γ also stand for the longer waves that the mesh misses, so their shares, and those of the lowest frequencies, depend on the mesh.", "Tunnelling between branches is in the conductivity, and is left out of the shares of the heat and of the medians.", "Wavevectors q are in the reciprocal axes of the conventional cell.", "The remaining notes are on the crystal's structure and ground state.", "The gap in r²SCAN is typically 20 to 30% too narrow, by our tests."], "structure": {"cell": {"a": 5.338, "b": 4.035, "c": 7.589, "beta": 100.43}, "sites": [["La", "2e", 0.1781, 0.25, 0.236], ["C", "2e", 0.3466, 0.25, 0.8588], ["N", "2e", 0.1225, 0.25, 0.881], ["N", "2e", 0.5676, 0.25, 0.841], ["Cl", "2e", 0.7445, 0.25, 0.4567]], "relaxed_in": "r²SCAN", "starting_structure": "a measured one from the Crystallography Open Database"}, "values": {"conductivity_W_per_m_K": 3.7, "conductivity_by_axis_W_per_m_K": {"a": 4.0, "b": 4.2, "c": 2.8}, "principal_conductivities_W_per_m_K": [2.8, 4.0, 4.2], "isotopically_pure_conductivity_W_per_m_K": 3.7, "conductivity_in_100_nm_grains_W_per_m_K": 2.8, "conductivity_by_axis_within_one_100_nm_grain_W_per_m_K": {"a": 3.1, "b": 3.2, "c": 2.0}, "frequency_below_which_heat_is_carried_in_100_nm_grains_cm-1": {"50%": 76, "90%": 181}, "percent_of_heat_by_the_lowest_three_branches_in_100_nm_grains": 60, "lattice_thermal_diffusivity_mm2_per_s": 1.9, "isochoric_heat_capacity_MJ_per_m3_K": 1.91, "heat_carriers": {"median_free_path_nm": 17, "median_speed_km_per_s": 2.7, "median_lifetime_ps": 6.3, "percent_of_heat_capacity_that_carries_half_the_heat": 1.5}, "frequency_below_which_heat_is_carried_cm-1": {"50%": 63, "90%": 162}, "percent_of_heat_by_frequency_cm-1": {"0 to 25": 8, "25 to 50": 30, "50 to 75": 22, "75 to 100": 14, "100 to 125": 8, "125 to 150": 6, "150 to 175": 4, "175 to 200": 2, "200 to 225": 1, "225 to 250": 2, "over 250": 4}, "percent_of_heat_by_branch": {"1": 20, "2": 24, "3": 25, "4": 8, "5": 6, "6": 3, "7 to 30": 15}, "modes_that_carry_the_most_heat": [{"branch": 3, "at": "q = (0, 1/13, 0)", "equivalent_wavevectors": 2, "frequency_cm-1": 35, "speed_km_per_s": 5.4, "lifetime_ps": 49, "percent_of_heat": 4.1}, {"branch": 3, "at": "q = (0, 0, 1/7)", "equivalent_wavevectors": 2, "frequency_cm-1": 32, "speed_km_per_s": 5.0, "lifetime_ps": 42, "percent_of_heat": 2.9}, {"branch": 3, "at": "q = (1/11, 0, 0)", "equivalent_wavevectors": 2, "frequency_cm-1": 36, "speed_km_per_s": 6.1, "lifetime_ps": 22, "percent_of_heat": 2.0}, {"branch": 3, "at": "q = (1/11, 1/13, 0)", "equivalent_wavevectors": 4, "frequency_cm-1": 50, "speed_km_per_s": 5.6, "lifetime_ps": 13, "percent_of_heat": 1.9}, {"branch": 2, "at": "q = (0, 1/13, 1/7)", "equivalent_wavevectors": 4, "frequency_cm-1": 25, "speed_km_per_s": 2.8, "lifetime_ps": 46, "percent_of_heat": 1.7}, {"branch": 2, "at": "q = (1/11, 0, 0)", "equivalent_wavevectors": 2, "frequency_cm-1": 19, "speed_km_per_s": 3.2, "lifetime_ps": 62, "percent_of_heat": 1.6}, {"branch": 3, "at": "q = (0, 1/13, 1/7)", "equivalent_wavevectors": 4, "frequency_cm-1": 49, "speed_km_per_s": 5.2, "lifetime_ps": 11, "percent_of_heat": 1.4}, {"branch": 1, "at": "q = (0, 1/13, 0)", "equivalent_wavevectors": 2, "frequency_cm-1": 18, "speed_km_per_s": 2.9, "lifetime_ps": 51, "percent_of_heat": 1.2}], "heat_capacity_weighted_anharmonic_linewidth_percent_of_frequency": 2.0, "cubic_forces_at_classical_thermal_displacements_percent_of_harmonic": 15, "four_phonon_percent_of_heat_carrying_phonons_scattering": 7, "tunnelling_percent_of_conductivity": 5}, "ground_state": {"method": "r²SCAN", "program": "dft", "energy_above_hull_meV_per_atom": 0, "magnetic_order": "none"}, "notes_on_the_results": {"notes": ["The direction of the lowest principal value lies 4° from the normal to a and b.", "The conductivity would be 8% higher without four-phonon scattering, and 1% lower in the relaxation-time approximation.", "Our own correction for the longest sound waves, which phono3py's mesh samples poorly, gives 12% of the conductivity.", "The grains' walls are taken to scatter every phonon. The conductivity in grains includes 0.20 W/(m K) of tunnelling, which was calculated again with the walls' scattering added to the modes' widths. The values by axis within one grain include tunnelling.", "Tunnelling isn't calculated again for the mean values without four-phonon scattering and with one isotope of each element, but is held at 0.20 W/(m K).", "By the fitted force constants, the lowest optical mode at Γ is 76 cm⁻¹, moving the atoms mostly along a, with 91% of its kinetic energy on La; and the lowest mode of the waves that double the cell, at q = (0, 0, 1/2), is 45 cm⁻¹, moving the atoms mostly along a, with 80% of its kinetic energy on La and 14% on N. A mode can be low because its atoms are heavy, so these shares needn't show which atom is held most loosely.", "A separate calculation of its harmonic spectrum, by frozen waves, found no imaginary mode at its own wavevectors."]}, "run_times": {"this_property": ["Drawing of randomly displaced supercells: 2 s on 4 vCPUs (AMD EPYC).", "r²SCAN single point, 114 runs: from 10 s (30 atoms, 6 k-points) to 25 s (40 atoms, 2×2×2 k-mesh) on 4 vCPUs (AMD EPYC), summing to 33 min.", "r²SCAN single point, 32 runs (50 atoms): from 7 s to 13 s (both of those: 2×2×2 k-mesh) on 16 vCPUs (AMD EPYC), summing to 4.8 min.", "r²SCAN DFPT permittivity and Born charges with their ground state (10 atoms, 60 k-points, further k-points of its own for the field's response): 17 s on 16 vCPUs (AMD EPYC).", "phono3py and FourPhonon, phonon Boltzmann transport with three-phonon scattering and randomly sampled four-phonon processes, after a fit of force constants to given forces (10 atoms, 1,001 three-phonon q-points): 5.0 min on 16 vCPUs (AMD EPYC).", "Together these used 4.9 vCPU-hours."]}}